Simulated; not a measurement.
{"formula": "Ge2SiAs3", "space_group": "C2/m", "property": "point defect", "of": {"defect": "Si vacancy"}, "method": {"name": "HSE06 supercell at one k-point, with the atoms held where r²SCAN+rVV10 left them after a search in PBEsol, and corrected for its size", "program": "VASP 6.6.1, with our DFT code for the band gap and the permittivities, and pydefect 0.10.1 for the correction"}, "notes": ["Charges from +2 to −2 were calculated, in a supercell of 48 atoms whose images lie 9.8 Å apart. There, at one mean-value k-point, away from Γ, VASP relaxed 17 defect structures with PBEsol, and then, with r²SCAN+rVV10, the best at each charge that the defect held. A relaxation stops, often at its first step in the second functional, once it is predicted to gain under 4 meV more in the first or 8 meV in the second, and that gain is counted. One that runs out of steps may have up to 50 meV left. The size correction (after Kumagai and Oba) uses a static permittivity of 10.0 to 13.4 by axis."], "caution": "Some of these results are doubtful; see the notes after them.", "values": {"host_band_gap_eV": 1.1, "further_charges_may_be_stable": true}, "structure": {"cell": {"a": 16.115, "b": 3.741, "c": 9.607, "beta": 104.11}, "sites": [["Ge", "4i", 0.0685, 0, 0.0895], ["Ge", "4i", 0.2598, 0, 0.7049], ["Si", "4i", 0.371, 0, 0.5799], ["As", "4i", 0.0385, 0, 0.3313], ["As", "4i", 0.3406, 0, 0.3256], ["As", "4i", 0.3428, 0, 0.9547]], "relaxed_in": "r²SCAN+rVV10", "starting_structure": "a calculated one, made by putting other elements into a structure from the Materials Project or the Crystallography Open Database and relaxing it with the learned potential PET-OMat"}, "ground_state": {"method": "r²SCAN+rVV10", "program": "our DFT code", "energy_above_hull_meV_per_atom": 4, "magnetic_order": "none"}, "notes_on_the_results": {"notes": ["VASP then ran HSE06 on three of the defect's structures and on the perfect cell, with the atoms held. Those are the states that were stable in r²SCAN or might become so, and the hybrid hasn't tested any other charge. The valence-band top is the perfect cell's highest level, moved by r²SCAN's step from its k-point to the true top, and the gap of 1.1 eV is HSE06's by our DFT code.", "As the Fermi level rises through the gap, the defect's charge goes from 0 to −1, then −2. (0/−1) lies 0.72 eV above the valence-band top and 0.38 eV below the conduction-band bottom. (−1/−2) lies 0.97 eV above the valence-band top and 0.13 eV below the conduction-band bottom. No positive state was found to be stable in the gap.", "Counting from the valence-band top, the study from r²SCAN+rVV10's energies, in the same gap, has (0/−1) at 0.56 eV; (−1/−2) at 0.84 eV.", "At a charge of 0, one As atom nearby moves 2.3 Å, into the empty site, and then has 2 As at 2.47 Å and 1 Ge at 2.48 Å, and 6 atoms have between them formed 2 As–As bonds of 2.47 Å, 1 As–Ge bond of 2.48 Å and 1 Ge–Ge bond of 2.85 Å. At a charge of −1, with one unpaired electron and 58% of the atoms' spin on two Ge and one As, one As atom nearby moves 2.1 Å, into the empty site, and then has 1 Ge at 2.49 Å and 2 As at 2.49 to 2.52 Å. At a charge of −2, one As atom nearby moves 1.8 Å, into the empty site, and then has 3 Ge at 2.51 to 2.88 Å and 2 As at 2.59 to 2.72 Å.", "That near the conduction-band bottom, and at so high a charge, (−1/−2) may not lie in the gap at all, given the error of the correction for the cell's size.", "At a charge of 0, −1 and −2 it has in effect become As on Si's site beside a vacancy of As. No barrier to that change was calculated, so a plain vacancy may persist, with other levels. Only the nearest neighbours are listed, so longer bonds may be left out.", "The study in r²SCAN has these doubts, which the hybrid hasn't tested. Two or more of the vacancy's holes can bond the anions around it in many ways, and the search began from few of those. In our tests on cations' vacancies a wider one lowered some states by over 1 eV, and changed the stable charges of 25 of 38, mostly by adding a positive one low in the gap. So at the charges that hold that many holes the energy may be too high, and a stable charge or a level may be missing or wrong.", "The remaining notes are on the crystal's structure and ground state.", "At its size, the gap in r²SCAN+rVV10 is typically 20 to 40% too narrow, by our tests, and can be under half the real one."], "on_the_method": {"known_error": "This sort of defect wasn't checked systematically, but donors' levels deeper than 0.1 eV were 0.3 eV from measured ones on average, and anion vacancies' 0.5 eV."}}, "run_times": {"this_property": ["Our DFT code, r²SCAN single point, 2 runs (12 atoms): 9 s (36 k-points) and 20 s (144 k-points) on 4 vCPUs (AMD EPYC).", "Our DFT code, r²SCAN single point with band energies (12 atoms, 96 k-points, bands at 140 k-points): 13 s on 16 vCPUs (AMD EPYC).", "Our DFT code, r²SCAN single point with band energies, 2 runs (12 atoms, 96 k-points): 17 s (bands at 14 k-points) and 18 s (bands at 15 k-points) on 4 vCPUs (AMD EPYC).", "Our DFT code, HSE06 single point with band energies (12 atoms, 60 k-points, bands at 6 k-points): 4.5 min on 16 vCPUs (Intel Xeon).", "Our DFT code, r²SCAN single point with band energies (12 atoms, 81 k-points, bands at 4 k-points): 16 s on 4 vCPUs (Intel Xeon).", "Our DFT code, r²SCAN DFPT Γ-point phonons, permittivity and Born charges with their ground state (12 atoms, 96 k-points, 432-point k-mesh for the density and further k-points of its own for the field's response): 5.2 min on 16 vCPUs (Intel Xeon).", "pydefect, finite-size charge corrections, 18 runs: 1 to 4 s each on 4 vCPUs (AMD EPYC), summing to 50 s.", "Its runs, timed or not, include those on the perfect crystal, and the semilocal search for the defect's structures."]}}